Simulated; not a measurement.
{"formula": "SrMgGe2O6", "space_group": "C2/c", "property": "large polarons", "method": {"name": "r²SCAN, by Fröhlich's model and Feynman's solution of it, from the band masses, the Born charges and the vibrations at Γ", "program": "dft", "known_error": "In our tests on six simple semiconductors and halides, the electrons' coupling lay within 20% of the value that follows from measurements in five (listed by Devreese, arXiv:cond-mat/0004497) and was half of it in CuCl (whose measured phonon we took from memory), and holes, edges of d or f bands and compounds of Pb, Bi or Po weren't tested."}, "notes": ["Masses are in electron masses, at the polar phonons' energy from each band edge, and α is the Fröhlich coupling. The model leaves out short-range forces, which can trap a carrier whatever its α.", "Here k is in the reciprocal vectors of the cell that is given.", "The remaining notes are on the crystal's structure and ground state.", "The gap in r²SCAN is typically 20 to 30% too narrow, by our tests."], "caution": "Some of these results are doubtful; see the notes after them.", "structure": {"cell": {"a": 10.225, "b": 9.265, "c": 5.49, "beta": 105.64}, "sites": [["Sr", "4e", 0, 0.1931, 0.25], ["Mg", "4e", 0, 0.5889, 0.25], ["Ge", "8f", 0.2191, 0.0969, 0.7906], ["O", "8f", 0.1065, 0.4176, 0.1294], ["O", "8f", 0.1426, 0.2599, 0.694], ["O", "8f", 0.1451, 0.0194, 0.0213]], "relaxed_in": "r²SCAN", "starting_structure": "a guess, made by putting other elements into another crystal's structure, and relaxing or resizing it with learned potentials"}, "values": {"electron_frohlich_coupling": 2.06, "electron_polaron_binding_meV": 127, "electron_polaron_mass_m_e": 0.59, "hole_frohlich_coupling": null, "hole_polaron_binding_meV": null, "hole_polaron_mass_m_e": null, "mean_longitudinal_polar_phonon_meV": 60}, "ground_state": {"method": "r²SCAN", "program": "dft", "energy_above_hull_meV_per_atom": 0, "magnetic_order": "none"}, "notes_on_the_results": {"notes": ["ε∞ is 3.17 and ε₀ is 9.38, and 1/ε∞ − 1/ε₀, as a mean over directions, is 0.208. The longitudinal polar modes that screen most lie between 27 and 107 meV. One mean stands for them only roughly.", "Electrons, at Γ: the conductivity mass is 0.40, and α uses ⟨√m⟩² = 0.40. Summed over the polar modes, α is 2.06, and with a mean phonon of 60 meV the length √(ħ/2mω) is 12.6 Å. The polaron is bound by 127 meV, and its mass is 0.59.", "Holes, at the zone-boundary point k = (1, 0, 0): the conductivity mass is 5.8, and α uses ⟨√m⟩² = 9.6. Summed over the polar modes, α is 9.86, and with a mean phonon of 61 meV the length √(ħ/2mω) is 2.5 Å. The polaron is bound by 807 meV, and its mass is 2500. With the band's anisotropy, the coupling is taken to add to the polaron's mass as α = 13.16 would in a round band. By direction and band, the masses run from about 2.5 to 32 or more, so one mass stands for them only roughly. The polaron's binding and mass are unsure, since so strongly coupled a carrier may well trap itself and hop, which a large polaron's model doesn't describe. None of these numbers for the holes counts as a value, since in r²SCAN another valley at a point near k = (0, 0.64, 0), or a flat stretch of the band, lies within 0.05 eV of their edge, and the model leaves that out."]}, "run_times": {"this_property": ["r²SCAN DFPT Γ-point phonons, permittivity and Born charges with their ground state (20 atoms, 40 k-points, further k-points of its own for the field's response): 50 s on 16 vCPUs (AMD EPYC).", "r²SCAN single point with band energies, 2 runs (20 atoms, 40 k-points, bands at 105 k-points): 12 to 14 s each on 16 vCPUs (AMD EPYC).", "r²SCAN single point with band energies, 2 runs (20 atoms, 40 k-points, bands at 27 k-points): 15 to 17 s each on 4 vCPUs (AMD EPYC).", "Together these used 22 vCPU-minutes."]}}